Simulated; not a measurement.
{"material": "Fm-3m VH₂(111) on P4/mmm TiAlN₂(001) [rock salt (100)]", "family": "joints between two conductors", "design": {"substrate": "TiAlN2", "film": "VH2", "fit": 1}, "method": "One abrupt interface between two stoichiometric slabs in vacuum, at 0 K, with the film strained to the substrate. Indices are on the axes of each space group's standard setting. Each crystal was relaxed beforehand in r²SCAN+rVV10 in VASP. The learned potential PET-MAD ranked its faces and endings, and with D3 chose the arrangement, and but for magnetic metals and some other magnets set the film's thinning and inner displacements and each slab's far face, which DFT holds as they are. r²SCAN+rVV10 in our DFT code (PAW, 480 eV, dipole correction) relaxed up to 6 Å on each side of the interface, and the same atoms of each slab alone, for up to three pairs of endings. The values are those of the pair with the highest work of separation less the cost of its two cuts, which is the potential's less what the bare slabs gain in DFT.", "check_against_measurements": {"summary": "The works were compared with published values for 30 pairs. The 6 pairs of solid elements, whose values rest on estimated surface energies, were 0.27 J/m² off (root mean square), but the 24 of a metal on a carbide, nitride or boride, mostly measured as liquid drops and then raised by 28% (the median by which the solid metals' calculated surface energies exceed their liquids' measured surface tensions), were 1.3 J/m² too high on average, and their differences hardly beat predicting none (1.15 against 1.26 J/m²). The work functions of 41 faces, nearly all of elements, were 0.31 eV off, and 0.11 eV too low on average. Works between other compounds, and the distance, are unchecked. About a fifth of the library was added after this comparison: most of its magnets, ordered alloys and semimetals, every crystal of over 24 atoms, and those with Pr, Nd or a noble gas.", "properties": {"work of separation": {"bar": "missed, with an error in a change of 1.18 J/m², against a bar of 0.45 and 1.44 for predicting no change", "least_change_taken_as_resolved": "1.45 J/m²"}, "contact potential": {"bar": "missed, with an error in a change of 0.41 eV, against a bar of 0.30 and 0.82 for predicting no change", "least_change_taken_as_resolved": "0.45 eV"}}}, "warnings": ["Under this face, TiAlN₂'s ordered cell has planes with unlike shares of Al and Ti, where a random alloy's are alike. So its bare levels and the values belong to this ordering and ending, and needn't be the alloy's.", "VH₂ is taken to have no magnetic order, and so has no spin here, whether or not r²SCAN would give it a moment.", "TiAlN₂ is a small ordered cell, which stands for a crystal whose mixed atoms are usually disordered.", "Nothing tests how far the two crystals would react in time, or whether this interface could be grown. Other faces, endings or oxygen contents can give very different values."], "substrate": {"formula": "TiAlN2", "space_group": "P4/mmm", "lattice_lengths_A": [2.923, 2.923, 4.207], "face": "(001)", "cells_in_the_ending": 1, "outer_planes_before_relaxing": "TiN, AlN at 2.1 Å", "on_the_relaxed_bare_face": "each element's outermost atom lies at a depth of 0.0 Å for N, 0.0 Å for Ti and 2.1 Å for Al", "bare_work_function_eV": 1.65}, "film": {"formula": "VH2", "space_group": "Fm-3m", "lattice_lengths_A": [4.182, 4.182, 4.182], "face": "(111)", "cells_in_the_ending": 1, "outer_planes_before_relaxing": "H, V at 0.6 Å, H at 1.2 Å, H at 2.4 Å", "on_the_relaxed_bare_face": "each element's outermost atom lies at a depth of 0.0 Å for H and 0.8 Å for V", "note": "The lattice lengths are the unstrained crystal's, and the bare levels the strained film's.", "bare_work_function_eV": 4.55}, "fit": "8 cells of VH₂(111) on 7 of TiAlN₂(001), with [10-1] along [100], in 59.8 Å² and 180 atoms; the film is strained by −0.1% and −1.1% in the plane and +0.3% along its normal", "values": {"work_of_separation_J_per_m2": 2.12, "shortest_distance_across_A": 1.84, "contact_potential_eV": 2.9}, "standard_errors": {}, "definitions": {"work_of_separation_J_per_m2": "The energy to part the interface into two relaxed slabs, with the film still strained.", "shortest_distance_across_A": "The shortest distance between an atom of the substrate and one of the film.", "contact_potential_eV": "The film's work function less the substrate's, on the bare faces that join."}, "search": ["the learned potential PET-MAD, with D3's dispersion, relaxed 32 placings of 2 pairs of endings, and has a work of separation of 2.06 J/m² for this one", "TiAlN₂ ends, before relaxing and in one cell of its face, in TiN, AlN at 2.1 Å", "VH₂ ends, before relaxing and in one cell of its face, in H, V at 0.6 Å, H at 1.2 Å, H at 2.4 Å", "TiAlN₂'s indices are on its ordered cell's axes, and its (001) is the (100) face of its parent rock salt"], "other_endings": ["in the same DFT with TiAlN₂ ending in AlN, TiN at 2.1 Å, which ranks 0.50 J/m² behind: contact potential +1.96 eV and work of separation 1.61 J/m², with a bare work function of 2.59 eV for TiAlN₂ and H–Al nearest across (its joined cell's furthest atom, of Al, moved 1.57 Å; less sure, for a rearranged joined cell and the start of a reaction or of mixing)"], "bonding": "shortest distance across 1.84 Å (H–Ti, the film's atom first); contacts within 1.17 times their covalent radii and 0.7 Å of both atoms' shortest: H–Ti 10.0 per nm² at 1.84–2.23 Å, V–N 5.0 per nm² at 2.30–2.32 Å, V–Ti 8.4 per nm² at 2.66–2.97 Å", "structure": {"cell_A": [[2.923, 0.0, 0.0], [0.0, 20.464, 0.0], [0.0, 0.0, 34.56]], "symbols": "Al N Ti N Al N Ti N Al N Ti N Al N Ti N Al N Ti N Al N Ti N Al N Ti N Al N Ti N Al N Ti N Al N Ti N Al N Ti N Al N Ti N Al N Ti N Al N Ti N Al N Ti N Al N Ti N Al N Ti N Al N Ti N Al N Ti N Al N Ti N Al N Ti N H V H H V H H V H H V H H V H H V H H V H H V H H V H H V H H V H H V H H V H H V H H V H H V H H V H H V H H V H H V H H V H H V H H V H H V H H V H H V H H V H H V H H V H H V H H V H H V H", "substrate_atoms": 84, "positions_from_the_learned_potential_A": [[2.92, 0.0, 6.84], [1.46, 1.46, 6.75], [1.46, 1.46, 8.91], [2.92, 20.46, 8.92], [0.0, 0.0, 11.0], [1.46, 1.46, 11.0], [1.46, 1.48, 13.1], [0.0, 0.01, 13.06], [0.0, 20.45, 15.17], [1.46, 1.51, 15.14], [1.46, 1.48, 17.34], [0.0, 0.01, 17.04], [2.92, 2.93, 6.84], [1.46, 4.39, 6.75], [1.46, 4.38, 8.91], [2.92, 2.92, 8.92], [0.0, 2.92, 11.0], [1.46, 4.39, 11.0], [1.46, 4.38, 13.09], [0.0, 2.93, 13.04], [0.0, 2.94, 15.23], [1.46, 4.37, 15.13], [1.46, 4.48, 17.33], [0.0, 2.98, 17.27], [2.92, 5.85, 6.84], [1.46, 7.31, 6.75], [1.46, 7.31, 8.91], [2.92, 5.85, 8.92], [0.0, 5.85, 11.0], [1.46, 7.31, 11.0], [1.46, 7.32, 13.09], [0.0, 5.85, 13.06], [0.0, 5.86, 15.14], [1.46, 7.36, 15.13], [1.47, 7.3, 17.32], [0.0, 5.89, 17.02], [2.92, 8.77, 6.84], [1.46, 10.23, 6.75], [1.46, 10.23, 8.91], [2.92, 8.77, 8.92], [0.0, 8.77, 11.0], [1.46, 10.23, 11.0], [1.46, 10.21, 13.09], [0.0, 8.77, 13.03], [0.0, 8.78, 15.23], [1.46, 10.19, 15.13], [1.46, 10.23, 17.37], [0.0, 8.77, 17.29], [2.92, 11.7, 6.84], [1.46, 13.16, 6.75], [1.46, 13.16, 8.91], [2.92, 11.69, 8.92], [0.0, 11.69, 11.0], [1.46, 13.16, 11.0], [1.46, 13.16, 13.09], [2.92, 11.69, 13.06], [0.0, 11.67, 15.14], [1.46, 13.17, 15.13], [1.47, 13.06, 17.28], [2.92, 11.66, 17.01], [2.92, 14.62, 6.84], [1.46, 16.08, 6.75], [1.46, 16.08, 8.91], [2.92, 14.62, 8.92], [0.0, 14.62, 11.0], [1.46, 16.08, 11.0], [1.46, 16.06, 13.1], [0.0, 14.61, 13.04], [0.0, 14.61, 15.24], [1.46, 16.03, 15.14], [1.46, 16.05, 17.39], [0.0, 14.55, 17.28], [2.92, 17.54, 6.84], [1.46, 19.0, 6.75], [1.46, 19.0, 8.91], [2.92, 17.54, 8.92], [0.0, 17.54, 11.0], [1.46, 19.0, 11.0], [1.46, 19.0, 13.1], [0.0, 17.53, 13.06], [0.0, 17.54, 15.18], [1.46, 19.0, 15.11], [1.47, 19.0, 17.4], [0.0, 17.53, 17.06], [0.03, 1.92, 27.81], [0.03, 3.63, 27.03], [1.49, 2.77, 26.49], [0.03, 3.63, 25.29], [1.49, 2.78, 24.67], [0.03, 1.92, 24.07], [1.48, 2.77, 22.86], [0.02, 1.93, 22.27], [0.02, 3.55, 21.53], [0.01, 1.83, 20.49], [0.01, 3.37, 19.46], [1.47, 2.34, 19.1], [1.49, 19.83, 27.81], [1.49, 1.07, 27.03], [0.03, 0.21, 26.49], [1.49, 1.07, 25.29], [0.03, 0.22, 24.67], [1.49, 19.82, 24.07], [0.02, 0.23, 22.9], [1.48, 19.81, 22.37], [1.48, 1.05, 21.78], [1.48, 19.7, 20.65], [1.47, 0.85, 20.01], [0.02, 0.1, 19.3], [0.03, 17.27, 27.81], [0.03, 18.98, 27.03], [1.49, 18.11, 26.49], [0.03, 18.98, 25.29], [1.49, 18.12, 24.67], [0.03, 17.26, 24.07], [1.49, 18.11, 22.9], [0.03, 17.25, 22.36], [0.02, 18.95, 21.82], [0.04, 17.33, 20.62], [0.02, 18.98, 20.03], [1.48, 18.23, 19.22], [1.49, 14.71, 27.81], [1.49, 16.42, 27.03], [0.03, 15.56, 26.49], [1.49, 16.42, 25.29], [0.03, 15.56, 24.67], [1.49, 14.71, 24.07], [0.03, 15.53, 22.87], [1.49, 14.7, 22.22], [1.49, 16.41, 21.78], [1.49, 14.81, 20.39], [1.5, 16.59, 20.02], [0.04, 15.93, 19.16], [0.03, 12.16, 27.81], [0.03, 13.86, 27.03], [1.49, 13.0, 26.49], [0.03, 13.86, 25.29], [1.49, 13.01, 24.67], [0.03, 12.15, 24.07], [1.49, 13.02, 22.85], [0.03, 12.2, 22.24], [0.03, 13.89, 21.52], [0.05, 12.34, 20.4], [0.02, 14.13, 19.52], [1.49, 13.09, 19.16], [1.49, 9.6, 27.81], [1.49, 11.3, 27.03], [0.03, 10.44, 26.49], [1.49, 11.31, 25.29], [0.03, 10.45, 24.67], [1.49, 9.59, 24.07], [0.02, 10.45, 22.85], [1.49, 9.58, 22.17], [1.49, 11.31, 21.7], [1.49, 9.57, 20.33], [1.52, 11.39, 19.93], [0.07, 10.53, 19.15], [0.03, 7.04, 27.81], [0.03, 8.74, 27.03], [1.49, 7.88, 26.49], [0.03, 8.75, 25.29], [1.49, 7.89, 24.67], [0.03, 7.03, 24.07], [1.48, 7.9, 22.84], [0.02, 7.05, 22.23], [0.02, 8.72, 21.5], [0.02, 6.99, 20.41], [0.01, 8.74, 19.51], [1.48, 7.66, 19.19], [1.49, 4.48, 27.81], [1.49, 6.19, 27.03], [0.03, 5.33, 26.49], [1.49, 6.19, 25.29], [0.03, 5.33, 24.67], [1.49, 4.47, 24.07], [0.02, 5.32, 22.86], [1.48, 4.43, 22.19], [1.48, 6.17, 21.72], [1.48, 4.19, 20.34], [1.48, 5.96, 19.96], [0.02, 5.14, 19.21]], "relaxed_positions_A": [[2.92, 0.0, 6.84], [1.46, 1.46, 6.75], [1.46, 1.46, 8.91], [2.92, 20.46, 8.92], [0.0, 0.0, 11.0], [1.46, 1.46, 11.0], [1.46, 1.48, 13.11], [0.0, 0.0, 13.07], [0.0, 20.46, 15.25], [1.46, 1.51, 15.16], [1.46, 1.49, 17.5], [0.0, 0.04, 17.12], [2.92, 2.93, 6.84], [1.46, 4.39, 6.75], [1.46, 4.38, 8.91], [2.92, 2.92, 8.92], [0.0, 2.92, 11.0], [1.46, 4.39, 11.0], [1.46, 4.36, 13.1], [0.0, 2.93, 13.04], [0.0, 2.94, 15.3], [1.46, 4.37, 15.15], [1.47, 4.5, 17.46], [0.0, 2.99, 17.32], [2.92, 5.85, 6.84], [1.46, 7.31, 6.75], [1.46, 7.31, 8.91], [2.92, 5.85, 8.92], [0.0, 5.85, 11.0], [1.46, 7.31, 11.0], [1.46, 7.33, 13.09], [0.0, 5.85, 13.08], [0.0, 5.86, 15.17], [1.46, 7.36, 15.15], [1.47, 7.28, 17.46], [0.0, 5.9, 17.04], [2.92, 8.77, 6.84], [1.46, 10.23, 6.75], [1.46, 10.23, 8.91], [2.92, 8.77, 8.92], [0.0, 8.77, 11.0], [1.46, 10.23, 11.0], [1.46, 10.21, 13.09], [0.0, 8.77, 13.03], [0.0, 8.77, 15.29], [1.46, 10.18, 15.14], [1.47, 10.26, 17.5], [0.01, 8.77, 17.34], [2.92, 11.7, 6.84], [1.46, 13.16, 6.75], [1.46, 13.16, 8.91], [2.92, 11.69, 8.92], [0.0, 11.69, 11.0], [1.46, 13.16, 11.0], [1.46, 13.17, 13.1], [2.92, 11.69, 13.08], [0.0, 11.67, 15.17], [1.46, 13.17, 15.16], [1.46, 13.04, 17.42], [2.93, 11.64, 17.04], [2.92, 14.62, 6.84], [1.46, 16.08, 6.75], [1.46, 16.08, 8.91], [2.92, 14.62, 8.92], [0.0, 14.62, 11.0], [1.46, 16.08, 11.0], [1.46, 16.06, 13.11], [0.0, 14.61, 13.04], [0.0, 14.61, 15.3], [1.46, 16.03, 15.16], [1.46, 16.04, 17.53], [0.0, 14.55, 17.32], [2.92, 17.54, 6.84], [1.46, 19.0, 6.75], [1.46, 19.0, 8.91], [2.92, 17.54, 8.92], [0.0, 17.54, 11.0], [1.46, 19.0, 11.0], [1.46, 19.0, 13.11], [0.0, 17.54, 13.07], [0.0, 17.55, 15.26], [1.46, 19.0, 15.14], [1.46, 19.02, 17.57], [0.0, 17.5, 17.14], [0.02, 1.91, 27.95], [0.02, 3.61, 27.17], [1.48, 2.75, 26.64], [0.01, 3.61, 25.43], [1.47, 2.76, 24.82], [0.01, 1.9, 24.22], [1.47, 2.78, 23.0], [0.01, 1.93, 22.41], [0.01, 3.57, 21.63], [0.01, 1.82, 20.59], [0.01, 3.41, 19.59], [1.47, 2.38, 19.23], [1.48, 19.81, 27.95], [1.48, 1.05, 27.17], [0.01, 0.19, 26.64], [1.48, 1.06, 25.43], [0.01, 0.2, 24.82], [1.48, 19.8, 24.22], [0.01, 0.24, 23.04], [1.48, 19.82, 22.51], [1.48, 1.06, 21.89], [1.48, 19.71, 20.75], [1.47, 0.86, 20.12], [0.01, 0.09, 19.34], [0.02, 17.25, 27.95], [0.02, 18.96, 27.17], [1.48, 18.1, 26.64], [0.01, 18.96, 25.43], [1.47, 18.1, 24.82], [0.01, 17.24, 24.22], [1.48, 18.1, 23.04], [0.01, 17.23, 22.5], [0.01, 18.95, 21.95], [0.01, 17.32, 20.73], [0.01, 18.98, 20.14], [1.48, 18.19, 19.31], [1.48, 14.7, 27.95], [1.48, 16.4, 27.17], [0.01, 15.54, 26.64], [1.48, 16.4, 25.43], [0.01, 15.55, 24.82], [1.48, 14.69, 24.22], [0.01, 15.51, 23.02], [1.47, 14.68, 22.36], [1.48, 16.39, 21.9], [1.47, 14.83, 20.49], [1.47, 16.59, 20.14], [0.01, 16.01, 19.2], [0.02, 12.14, 27.95], [0.02, 13.84, 27.17], [1.48, 12.98, 26.64], [0.01, 13.85, 25.43], [1.47, 12.99, 24.82], [0.01, 12.13, 24.22], [1.48, 13.0, 22.99], [0.01, 12.17, 22.36], [0.01, 13.88, 21.63], [0.0, 12.35, 20.48], [0.01, 14.14, 19.6], [1.47, 13.06, 19.26], [1.48, 9.58, 27.95], [1.48, 11.28, 27.17], [0.01, 10.42, 26.64], [1.48, 11.29, 25.43], [0.01, 10.43, 24.82], [1.48, 9.57, 24.22], [0.01, 10.43, 22.98], [1.47, 9.57, 22.28], [1.48, 11.3, 21.79], [1.47, 9.59, 20.44], [1.46, 11.38, 20.03], [-0.0, 10.57, 19.19], [0.02, 7.02, 27.95], [0.02, 8.73, 27.17], [1.48, 7.86, 26.64], [0.01, 8.73, 25.43], [1.47, 7.87, 24.82], [0.01, 7.01, 24.22], [1.47, 7.89, 22.97], [0.01, 7.03, 22.34], [0.01, 8.71, 21.58], [0.01, 7.01, 20.5], [0.01, 8.75, 19.64], [1.47, 7.68, 19.29], [1.48, 4.46, 27.95], [1.48, 6.17, 27.17], [0.01, 5.31, 26.64], [1.48, 6.17, 25.43], [0.01, 5.31, 24.82], [1.48, 4.46, 24.22], [0.01, 5.31, 22.99], [1.47, 4.43, 22.32], [1.47, 6.15, 21.8], [1.47, 4.25, 20.44], [1.47, 6.0, 20.03], [0.01, 5.16, 19.17]], "largest_force_eV_per_A": 0.071}, "run_times": ["structure search with the learned potential PET-MAD and D3 (180 atoms): 275 s on 16 vCPUs (Intel Xeon).", "r²SCAN+rVV10 relaxation of a slab in our DFT code, 5 runs (84 to 180 atoms): 83 to 1,186 s each on 16 vCPUs (AMD EPYC).", "r²SCAN+rVV10 single point of a slab in our DFT code, 5 runs (84 to 180 atoms): 47 to 343 s each on 16 vCPUs (AMD EPYC, Intel Xeon)."]}